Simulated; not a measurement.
{"what": "Modifying a surface, as before an etch: added H, on bare NiSi(010), in the setting Pnma, whose b is the shortest axis", "coverage": "16 H atoms in the cell, which is 14.2 per nm², or 4 for each (1×1) cell of the unreconstructed face", "series": "The coverage changes, through 1, 4, 8, 12, 16, 24 and 32 in the cell.", "method": "Plane-wave PAW DFT in our DFT code, with a smooth cutoff centred on 570 eV, a shifted 3×3 mesh, a dipole correction, and Gaussian smearing of 0.2 eV, extrapolated to zero. Slabs and gases were relaxed in r²SCAN+rVV10. RPBE and rev-vdW-DF2 are single points on the r²SCAN+rVV10 structures and lattice, and of those only rev-vdW-DF2 has dispersion. The cell keeps the untreated lattice, so a modified layer can be strained. Energies have no zero-point, thermal or spin–orbit terms, and none is a barrier. Each slab's energy had a search for lower electronic states, spin-polarised ones included. Each gas is the lowest of a few shapes, in each functional's own lowest spin, which needn't be the measured ground state.", "starting_surface": "Ni₄₀Si₄₀, over 112.9 Å². The slab was cut from the bulk crystal, with 5 atomic layers. The lowest 2 are held at the bulk's places. This five-layer slab takes a (1×2) distortion of up to 0.5 Å, which is calculated and not a measured one, and an adsorbate can change it.", "search": "Basin hopping with short anneals, on the learned potentials PET-MAD-XS and PET-MAD-S (1.6), which have no spin, tried 20,261 structures, with the added atoms on the surface, in its bonds and beneath it. From the lowest, 200 more were tried on another learned potential. The lowest structures with other added elements were also tried here, first on a learned potential. The surface's own atoms could move, but none was added or lost. A structure didn't count if a molecule had come off (but for a hydride that hydrogen bonds hold), if two like added atoms had bonded, if one lay among the held atoms, or if it stood over 6 Å above the starting top. DFT calculated 20 of them and relaxed 11, with PET-MAD-S choosing the optimiser's steps. DFT ranked them without spin, apart from the few that had a search for lower states. The lowest in this cell needn't be the real surface's form, nor one that it can reach.", "known_errors": "This surface's values haven't been checked against measurements. On elemental metals, r²SCAN+rVV10 overbound 14 measured adatoms by a mean 12% of their bonds (0.41 eV), and RPBE erred by 5%. Against nine measured enthalpies of reactions among main-group gases, the bare electronic energies were off by a mean 2% (0.16 eV) in r²SCAN+rVV10, 8% in RPBE, 5% in rev-vdW-DF2 and 2% in HSE06. Against four of tungsten's fluorides, which also lack spin–orbit coupling, r²SCAN+rVV10 overbound by a mean 7% (0.9 eV). Removal energies haven't been checked against measurements, and aren't etch rates. They can jump by several eV between coverages, with how well the hole heals. Of about 1,600 whose remaining atoms another calculation also reached, a fifth were over 10% lower with the rest in its lowest known form. RPBE's removal energies can be far below the others'. In one test each on Si, TiN and HfO₂, relaxing the slabs in RPBE at its own volume raised them by 1, 5 and 19% (up to 0.65 eV), which closed under a fifth of that difference. A second search, twice as hard and from another seed, ended over 0.05 eV a cell above or below the first in 3 of 78 plain overlayers, and in 33 of 76 rebuilt layers. Those 33 differed by a median 3% of the mean reaction energy (0.04 eV), and four by over 10%. On the same structures and one k-point, VASP differed from our DFT code by a mean 0.7% in both 173 reaction energies (0.01 eV) and 100 removal energies (0.03 eV). Lower structures can still have been missed. A rebuilt layer's shift of levels depends on the structure that its search ended in, which all the methods share. In 76 such layers a second search moved it by a mean 22% (0.24 eV) in r²SCAN+rVV10, and by up to 2 eV, with a change of sign. It moved 78 plain overlayers' shifts by a mean 4%, and seven of those by 0.05 to 0.5 eV.", "lowest_structure_in_r²SCAN+rVV10": "Back bonds broken in the cell: 4. Added atoms that lie beneath a neighbour: 0.", "reaction_energies_eV (negative is downhill)": [{"reaction": "1/2 H₂(g) → H(surface)", "mean_from_the_starting_surface": {"r²SCAN+rVV10": -0.37, "RPBE": -0.12, "rev-vdW-DF2": -0.27}, "methods_on_its_sign": "they agree", "mean_from_12_to_16_in_the_cell": {"r²SCAN+rVV10": -0.11, "RPBE": 0.08, "rev-vdW-DF2": -0.06}}, {"reaction": "H(g) → H(surface)", "mean_from_the_starting_surface": {"r²SCAN+rVV10": -2.7, "RPBE": -2.41, "rev-vdW-DF2": -2.7}, "methods_on_its_sign": "they agree"}], "taking_off_an_atom": {"about": "The energy to take one atom of the surface into the gas, alone or with ligands from within 5 Å. PET-MAD-S ranked up to 12 unlike atoms that have enough within that reach, mostly with only their own and the nearest others, and DFT relaxed what the easiest of those left behind. That had no further search, so each value is an upper bound on its reaction's energy in this cell. A lone atom was taken from a modified site. Bonds and moves are net changes, since a like atom can drop into the hole. Only these products were tried.", "from_this_surface": [{"leaves_as": "Ni(g)", "its_unpaired_electrons_in_r²SCAN+rVV10": 2, "energy_eV": {"r²SCAN+rVV10": 5.93, "RPBE": 5.17, "rev-vdW-DF2": 5.96}, "methods_on_the_sign": "they agree", "bonds_cut": {"Ni–Si": 4, "Ni–H": 2}, "net_bonds_gained_by_the_rest": {"Si–H": 1}, "atoms_tried": 1, "largest_move_of_the_rest_Å": 0.7}, {"leaves_as": "SiH₄(g)", "its_unpaired_electrons_in_r²SCAN+rVV10": 0, "energy_eV": {"r²SCAN+rVV10": 3.02, "RPBE": 1.51, "rev-vdW-DF2": 2.51}, "methods_on_the_sign": "they agree", "bonds_cut": {"Ni–H": 4, "Ni–Si": 4, "Si–H": 1}, "its_ligands": "It had 1 of its 4 ligands, and took 3 from other atoms.", "atoms_tried": 1, "largest_move_of_the_rest_Å": 0.33}], "from_the_starting_surface": [{"leaves_as": "Ni(g)", "its_unpaired_electrons_in_r²SCAN+rVV10": 2, "energy_eV": {"r²SCAN+rVV10": 5.79, "RPBE": 5.2, "rev-vdW-DF2": 5.89}, "methods_on_the_sign": "they agree", "bonds_cut": {"Ni–Si": 4}, "atoms_tried": 3, "largest_move_of_the_rest_Å": 0.39, "with_the_rest_in_its_lowest_known_form": {"about": "Another calculation reached a lower structure of the remaining atoms, by taking NiO off the surface with added O (1 in the cell). Getting there from this one may take several hops, which weren't calculated.", "energy_eV": {"r²SCAN+rVV10": 5.63, "RPBE": 5.11, "rev-vdW-DF2": 5.75}}}]}, "the_modified_layer": {"about": "All in r²SCAN+rVV10, as means over each group. For the surface's own atoms, two numbers are the values before and after the modification. Bonds are judged by distance. A back bond joins two of the starting surface's atoms, other than H and terminal groups, and counts as broken once it's 25% longer or another atom has gone into it. ICOHP (more negative for a stronger covalent bond, and not a bond energy) and the bond order ICOBI come from our DFT code's own, still provisional projection, and compare only between bonds of the same elements. Bader's charges are left out where their basins are in doubt. Löwdin's depend on the projection, and show only trends.", "added_atoms": [{"atoms": "8 H, bonded to 1 Si", "height_over_those_Å": 1.37, "Bader_charge_e": -0.67, "Löwdin_charge_e": -0.06, "H–Si": {"length_Å": 1.486, "ICOHP_eV": -6.0, "ICOBI": 0.86}}, {"atoms": "8 H, bonded to 2 Ni", "height_over_those_Å": 1.01, "Bader_charge_e": -0.22, "Löwdin_charge_e": -0.18, "H–Ni": {"length_Å": 1.656, "range_Å": [1.62, 1.69], "ICOHP_eV": -1.61, "ICOBI": 0.22}}], "lowest_and_highest_added_atom_over_the_starting_top_Å": [0.9, 1.42], "mean_distance_to_the_nearest_like_added_atom_Å": {"H": 2.6}, "the_surface's_atoms": [{"atoms": "8 Ni, bonded to 2 H of the added atoms", "rise_Å": -0.06, "Bader_charge_e": [-0.41, -0.3], "change_of_Löwdin_charge_e": 0.07, "back_bonds_an_atom": {"before": 4.5, "kept": 4.0, "broken": 0.5}, "kept_back_bonds": {"to": "Si", "length_Å": [2.285, 2.286], "ICOHP_eV": [-2.15, -2.12], "ICOBI": [0.354, 0.316]}}, {"atoms": "8 Si, bonded to 1 H of the added atoms", "rise_Å": 0.07, "Bader_charge_e": [0.29, 1.19], "change_of_Löwdin_charge_e": 0.22, "back_bonds_an_atom": {"before": 5.0, "kept": 4.5, "broken": 0.5}, "kept_back_bonds": {"to": "Ni, Si", "length_Å": [2.365, 2.344], "ICOHP_eV": [-2.22, -2.14], "ICOBI": [0.362, 0.328]}}], "broken_back_bonds_in_the_cell": 4}, "levels_eV": {"work_function_before_and_after": {"r²SCAN+rVV10": [4.78, 4.86], "RPBE": [4.55, 4.67], "rev-vdW-DF2": [4.87, 4.96]}, "its_change": {"r²SCAN+rVV10": 0.08, "RPBE": 0.12, "rev-vdW-DF2": 0.09}}, "other_structures": {"others_that_r²SCAN+rVV10_relaxed_to_within_0.01_to_0.2_eV_a_cell": 3, "some_with_other_sites_or_bonds (which needn't be the next lowest)": [{"r²SCAN+rVV10_energy_above_this_one_eV_a_cell": 0.07, "added_atoms": "8 H bonded to 1 Si; 7 H bonded to 2 Ni; 1 H bonded to 1 Ni. Broken bonds of the surface's own: 4."}]}, "structure": {"about": "Relaxed in r²SCAN+rVV10, in Cartesian Å, and without its 32 deepest atoms.", "cell": [[10.179, 0.0, 0.0], [0.0, 11.095, 0.0], [0.0, 0.0, 26.0]], "added": ["H 4.30 1.02 10.04", "H 9.39 1.02 10.04", "H 4.30 6.57 10.04", "H 9.39 6.57 10.04", "H 1.75 7.30 10.04", "H 1.75 1.76 10.04", "H 6.84 1.76 10.04", "H 6.84 7.30 10.04", "H 6.20 4.28 9.52", "H 8.75 9.59 9.52", "H 1.11 4.28 9.52", "H 3.66 9.59 9.52", "H 8.75 4.04 9.52", "H 3.66 4.04 9.52", "H 1.11 9.83 9.52", "H 6.20 9.83 9.52"], "others": ["Si 4.12 0.46 8.67", "Si 9.21 0.46 8.67", "Si 1.58 2.31 8.67", "Si 4.12 6.01 8.67", "Si 6.66 2.31 8.67", "Si 9.21 6.01 8.67", "Si 1.58 7.86 8.67", "Si 6.66 7.86 8.67", "Ni 5.01 9.43 8.50", "Ni 10.10 9.43 8.50", "Ni 5.01 3.88 8.50", "Ni 10.10 3.88 8.50", "Ni 2.46 4.44 8.50", "Ni 7.55 4.44 8.50", "Ni 2.46 9.99 8.50", "Ni 7.55 9.99 8.50", "Ni 0.05 1.74 7.03", "Ni 5.14 1.74 7.03", "Ni 0.05 7.29 7.03", "Ni 5.14 7.29 7.03", "Ni 2.60 1.03 7.03", "Ni 2.60 6.58 7.03", "Ni 7.68 1.03 7.03", "Ni 7.68 6.58 7.03", "Si 3.42 8.70 6.97", "Si 8.51 8.70 6.97", "Si 3.42 3.15 6.97", "Si 8.51 3.15 6.97", "Si 0.87 5.17 6.97", "Si 0.87 10.72 6.97", "Si 5.96 5.17 6.97", "Si 5.96 10.72 6.97", "Ni 2.49 10.04 5.37", "Ni 2.49 4.49 5.37", "Ni 5.03 3.83 5.37", "Ni 7.58 4.49 5.37", "Ni 10.12 3.83 5.37", "Ni 7.58 10.04 5.37", "Ni 5.03 9.38 5.37", "Ni 10.12 9.38 5.37", "Si 1.62 2.29 5.33", "Si 1.62 7.84 5.33", "Si 6.71 2.29 5.33", "Si 9.25 6.03 5.33", "Si 4.16 0.48 5.33", "Si 4.16 6.03 5.33", "Si 9.25 0.48 5.33", "Si 6.71 7.84 5.33"]}, "run_times": ["r²SCAN+rVV10 relaxation of the starting surface in our DFT code, with other functionals' single points (80 atoms): 3,146 s on 16 vCPUs (Intel Xeon).", "r²SCAN+rVV10 relaxations of a gas in our DFT code, with other functionals' single points, 4 runs (1 to 5 atoms): 29 to 468 s each on 8 vCPUs (AMD EPYC).", "relaxations with the treatment undone, on the learned potential PET-MAD-S (1.6): 19 s on 32 vCPUs (Intel Xeon).", "r²SCAN+rVV10 relaxations of the surfaces that products leave behind, in our DFT code, with other functionals' single points, 2 runs (79 to 91 atoms): 815 to 2,540 s each on 32 vCPUs (Intel Xeon).", "basin hopping on the learned potentials PET-MAD-XS and PET-MAD-S (1.6), 2 runs (96 atoms): 2,595 to 3,001 s each on 16 vCPUs (AMD EPYC).", "random changes to structures, with no calculation: 9 s on 4 vCPUs (AMD EPYC).", "relaxations with a learned potential, and not DFT, 2 runs (96 atoms): 1 to 25 s each on one shared H100.", "r²SCAN+rVV10 relaxations of a coverage's candidates in our DFT code, with other functionals' single points (96 atoms): 4,640 s on 32 vCPUs (AMD EPYC 9755)."]}